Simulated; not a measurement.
{"formula": "CsWF6", "space_group": "C2/c", "property": "band gap", "method": {"name": "HSE06, without phonons or spin–orbit coupling", "program": "dft", "known_error": "In our one test on a magnet of a 4d or 5d metal HSE06's gap was about 2 eV wider than the measured one, and in 44 magnetic insulators of 3d metals it missed by 0.7 eV on average."}, "notes": ["The least direct gap is taken within one spin.", "HSE06's band edges were sought on its k-mesh, at points where the ground state's bands lie at or near their edges, and where its own levels pointed to a narrower gap. So a place that symmetry doesn't fix is usually taken from those bands, and is only rough.", "Spin–orbit coupling, which is left out, may change this gap.", "An atomic sphere holds only a third to three quarters of a 4d or 5d ion's spin.", "Coordinates of k are in the reciprocal axes of the conventional cell.", "The remaining notes are on the crystal's structure and ground state.", "The gap in r²SCAN+U may be too narrow, but a U on Mo or W can also open a gap in a crystal that is really a metal.", "The magnetic orders were compared without spin–orbit coupling, which is strong on W, and can change which is lowest.", "r²SCAN+U can choose the wrong magnetic order, or give one to a crystal that really has none.", "A U can give moments to a compound with one d electron that really has none, as it does the metal SrVO₃, and VO₂, whose ions really pair."], "caution": "The crystal's structure or ground state is in some doubt; see the notes after the results.", "values": {"band_gap_eV": 2.14, "gap_type": "indirect, but nearly direct", "valence_top_at": "zone-boundary point k = (1, 0, 0)", "conduction_bottom_at": "near k = (0.07, 0.56, 0.06)", "least_direct_gap_eV": 2.16, "least_direct_gap_at": "zone-boundary point k = (1, 0, 0)", "band_gap_with_spin_orbit_eV": null, "sizes_of_the_largest_moments_within_atomic_spheres_μB": {"W": 0.44}}, "structure": {"cell": {"a": 11.23, "b": 5.055, "c": 10.819, "beta": 99.29}, "sites": [["Cs", "4e", 0, 0.1232, 0.25], ["W", "4c", 0.25, 0.25, 0], ["F", "8f", 0.1096, 0.3923, 0.8976], ["F", "8f", 0.1476, 0.0326, 0.533], ["F", "8f", 0.2151, 0.408, 0.1485]], "relaxed_in": "r²SCAN+U (U = 3 eV on W)", "starting_structure": "a calculated one from the Open Quantum Materials Database"}, "ground_state": {"method": "r²SCAN+U", "program": "dft", "energy_above_hull_meV_per_atom": 13, "band_gap_eV": 2.1, "band_gap_with_spin_orbit_eV": 2.05, "magnetic_order": "ferromagnetic", "kind_of_order_is_decided_in_this_method": false}, "notes_on_the_results": {"notes": ["Both edges belong to the majority spin.", "HSE06 with spin–orbit coupling isn't set up here for magnets. The change that the coupling makes in r²SCAN+U would leave a gap of 2.09 eV, but what it does to this partly filled shell there needn't hold in HSE06.", "The remaining notes are on the crystal's structure and ground state.", "The crystal lies 13 meV per atom above another structure of this formula, one from our own calculations in space group R-3.", "The magnetic order is undecided, since the lowest states are too close to rank with confidence."]}, "run_times": {"this_property": ["HSE06 single point with band energies, 2 runs (16 atoms, 24 k-points, bands at 5 k-points, spin-polarised): 58 to 64 s each on 16 vCPUs (Intel Xeon).", "PBEsol+U single point, 2 runs (16 atoms, 9 k-points, spin-polarised): 7 to 9 s each on 4 vCPUs (Intel Xeon).", "PBEsol+U search for the lowest filling of the orbitals (16 atoms, 9 k-points, spin-polarised, light settings): 1.7 min on 4 vCPUs (Intel Xeon).", "Together these used 40 vCPU-minutes."]}}